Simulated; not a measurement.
{"formula": "V4CrMn5", "space_group": "P4/mmm", "property": "magnetic ground state among collinear orders", "method": {"name": "r²SCAN", "program": "dft", "known_error": "On metals of V to Ni other than oxides and halides in our tests, it told rightly whether a magnet has a net moment or is an antiferromagnet in 82 of 96, made strong magnets' net moments 14% too large on average, and gave moments to 13 of 22 that have no magnetic order. Its competing phases and elements may have used any of our builds. Put on one zero, their energies agreed within 0.13 meV per atom in nine of ten, but about one magnetic run in fifty ended in another state."}, "notes": ["The moments are spins alone, and a site's is that within a sphere whose radius is about 0.4 of its atom's shortest bond.", "A label such as V1 counts that element's sites, in the structure's order.", "The polarisation is averaged over about 0.1 eV.", "Moments that are too large can reverse the polarisation's sign, as they do in iron.", "r²SCAN puts the magnetic metals Cr, Fe and Co too low in energy beside many of their compounds, so one that has been made can seem unstable, most of all where that element is among its competing phases.", "In our tests r²SCAN made most magnetic metals' net moments too large, a few by over half. A weak moment can be several times too large, and even a large one may not be real.", "r²SCAN's large moments on V or Mn made several metals' volumes over 5% too large in our tests."], "caution": "Some of these results are doubtful; see the notes after them.", "values": {"magnetic_order": "ferrimagnetic", "kind_of_order_is_decided_in_this_method": true, "net_moment_μB_per_formula_unit": 1.51, "magnetisation_T": 0.13, "site_moments_μB": {"V1": -2.06, "V2": -2.05, "Cr": -2.96, "Mn1": 2.74, "Mn2": 3.2, "Mn3": 2.82}, "spin_polarisation_at_fermi_level_percent": 14, "list_of_orders": [{"order": "the ground state's order (spins opposed in all of the Mn2–V1 pairs at 2.58 Å, all of the Mn1–V2 pairs at 2.59 Å, all of the Cr–Mn2 pairs at 2.63 Å and none of the Cr–V2 pairs at 6.04 Å)", "energy_meV_per_magnetic_atom": 0}, {"order": "spins opposed in half of the Mn2–V1 pairs at 2.58 Å, all of the Mn1–V2 pairs at 2.59 Å, all of the Cr–Mn2 pairs at 2.63 Å and all of the Cr–V2 pairs at 6.04 Å (0.2 to 2.0 μB on only 3/4 of the V)", "energy_meV_per_magnetic_atom": 153}, {"order": "spins opposed in none of the Mn2–V1 pairs at 2.58 Å, all of the Mn1–V2 pairs at 2.59 Å, all of the Cr–Mn2 pairs at 2.63 Å and all of the Cr–V2 pairs at 6.04 Å (0.2 to 2.0 μB on V)", "energy_meV_per_magnetic_atom": 160}]}, "structure": {"cell": {"a": 2.994, "c": 15.082}, "sites": [["V", "2g", 0, 0, 0.2011], ["V", "2g", 0, 0, 0.4007], ["Cr", "1a", 0, 0, 0], ["Mn", "1d", 0.5, 0.5, 0.5], ["Mn", "2h", 0.5, 0.5, 0.1033], ["Mn", "2h", 0.5, 0.5, 0.3014]], "relaxed_in": "r²SCAN", "starting_structure": "a calculated one from the Open Quantum Materials Database"}, "ground_state": {"method": "r²SCAN", "program": "dft", "energy_above_hull_meV_per_atom": 6}, "notes_on_the_results": {"notes": ["By their coarse meshes of k-points, the list's energies can be several meV off.", "Spins are opposed in all of the Mn2–V1 pairs at 2.58 Å and in all of the Mn1–V2 pairs at 2.59 Å.", "This is the lowest state found from 88 collinear starts. The list's distances and energies, per V or Cr or Mn atom, are from rougher runs with fewer k-points, on the structure relaxed from parallel spins. Some spins of a parallel start turned over by themselves, so there is no relaxed parallel state to compare with. The list leaves out further states, from +162 up."]}}